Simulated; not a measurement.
{"formula": "Na4AgVCl8", "space_group": "Cmmm", "property": "Bader charges", "method": {"name": "r²SCAN+U+rVV10 (U = 1 eV on V), with Bader's analysis of the density", "program": "our DFT code", "known_error": "In our tests on over 100 crystals, our DFT code's and VASP's mean charges of an element differed by 0.01 e in the median, and by about 0.3 e at most, in perchlorates, where our DFT code's match a calculation with all the electrons."}, "notes": ["Sites are numbered by element in the order of the structure's list, and are given only where an element's atoms differ by 0.05 e or more.", "A Bader charge is not an oxidation state: in a salt it's usually smaller, and in an alloy it also counts how the atoms share the space.", "Our own script averages the atoms' charges, and gives any maximum of the density on a bond between two like atoms of a non-metal or metalloid to those atoms.", "The remaining notes are on the crystal's structure and ground state.", "In our tests on five chlorides and bromides, the gap in r²SCAN with a U was up to 1.5 eV too narrow.", "r²SCAN+U+rVV10 can choose the wrong magnetic order, or give one to a crystal that really has none."], "caution": "The crystal's structure or ground state is in some doubt; see the notes after the results.", "structure": {"cell": {"a": 7.701, "b": 10.896, "c": 7.904}, "sites": [["Na", "8m", 0.25, 0.25, 0.2458], ["Ag", "2a", 0, 0, 0], ["V", "2d", 0, 0, 0.5], ["Cl", "4i", 0, 0.2393, 0], ["Cl", "4j", 0, 0.2255, 0.5], ["Cl", "8o", 0.2212, 0, 0.2885]], "relaxed_in": "r²SCAN+U+rVV10 (U = 1 eV on V)", "starting_structure": "a calculated one, made by putting other elements into a structure from the Materials Project or the Crystallography Open Database and relaxing it with the learned potential PET-OMat"}, "values": {"mean_charges_e": {"Na": 0.88, "Ag": 0.61, "V": 1.77, "Cl": -0.74}, "charges_of_unlike_sites_e": {"Cl1": -0.79, "Cl2": -0.78, "Cl3": -0.7}, "mean_basin_volumes_Å3": {"Na": 9.0, "Ag": 20.3, "V": 9.5, "Cl": 32.1}}, "ground_state": {"method": "r²SCAN+U+rVV10", "program": "our DFT code", "energy_above_hull_meV_per_atom": 8, "magnetic_order": "antiferromagnetic", "kind_of_order_is_decided_in_this_method": false}, "notes_on_the_results": {"notes": ["The basins leave out 3% of the cell, where the density is under 0.001 electrons per bohr³.", "The remaining notes are on the crystal's structure and ground state.", "The magnetic order is undecided, since the lowest states are too close to rank with confidence."]}, "run_times": {"this_property": ["Our DFT code, r²SCAN+U+rVV10 single point with Bader charges (28 atoms, 64 k-points, spin-polarised): 1.9 min on 16 vCPUs (Intel Xeon)."]}}